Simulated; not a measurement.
{"property": "XPS core-level shifts at a defect", "host": "bixbyite In₂O₃", "formula": "In2O3", "space_group": "Ia-3", "defect": "Hf on a site of In next to Zn on a site of In", "symbol": "Hf_In–Zn_In(0)", "charge": 0, "series": ["Core-level shifts of Hf in bixbyite In₂O₃", "Core-level shifts of Zn in bixbyite In₂O₃", "Core-level shifts of the host's atoms around a guest on a site of In next to Zn on a site of In in bixbyite In₂O₃"], "method": "Every value is calculated by DFT, and not measured, in the plane-wave PAW program VASP 6.6.1. The cell has 160 sites, on a lattice from r²SCAN in our DFT code, with one mean-value k-point, a cutoff of 410 eV, a finer grid for the density than usual and the PAW files Hf_sv_GW, In_d, O and Zn. The start is the lowest state of this charge in an earlier search of many sites, shapes and spins, in r²SCAN and HSE06. Its relaxation is in the meta-GGA r²SCAN, as a closed shell. That state's bonds, charges and core levels are used to choose at most three atoms, within 5.5 Å of the defect. On that structure, r²SCAN, the screened hybrid HSE06 and the GGA PBEsol give each one's binding energy as the difference of two total energies (ΔSCF), without and with a whole core hole. Its electron leaves the cell, the valence electrons relax, and the atoms and the other core electrons are held. The hole has no spin, and there is no spin–orbit coupling. Such an energy holds a constant of the PAW file, so only its shift is given, from a reference in the same supercell. Our own code aligns each cell with the perfect one by its far atoms' core levels, and takes out the potential of a charged defect's images, as Kumagai and Oba's point charges (Phys. Rev. B 89, 195205) in the crystal's calculated static permittivity. Bader charges are from critic2, with the smooth valence density summed in the whole density's basins, so they can differ from all-electron ones. The warm-ups start from neutral atoms' density, which in a charged cell draws a harmless warning from VASP's mixer (BRMIX).", "definitions": "A positive shift is to a higher binding energy. It's that between two peaks of one sample, with one Fermi level, in the limit of few defects. A defect that moves the Fermi level also moves all the peaks together, which isn't counted. A charged defect's own potential is counted, with no screening by free carriers or by a nearby defect of the other sign. The initial-state part is from the Kohn–Sham core level in the ground state, and the screening part is the rest, which is negative where the electrons screen the hole better than at the reference. The final state is the one that an SCF with a closed shell reached, and there are no satellites, widths or intensities. Few atoms lie beside a dilute defect, so a shift doesn't show that its peak could be seen. A small v is a vacancy.", "lab_check": "This method missed its lab check, whose mark was a mean miss of 25%. On 36 shifts of a host's atom with one or two known bonds changed, r²SCAN's mean miss was 0.63 eV, or 56% of the measured shifts' mean size (59% in HSE06 and 52% in PBEsol). Of the 34 that were measured at 0.3 eV or more, it gave 33 the right sign and 1 almost no shift, but it gave the smaller shift of Si–H in silicon the wrong sign. All are lines of O, C, Si, Ge or As, so no metal's line was checked, and none was measured at a lone defect in a bulk crystal. They are of the same bond at a surface, at an interface or in a film, where its strain, screening and charge differ. Our shift was too large in 13 of the 14 where our defect was charged (mostly O–H), and too small in 15 of the 22 where it was neutral. On 6 shifts between two forms of a guest, mostly in heavily doped or implanted samples, r²SCAN's mean miss was 2.55 eV (89%), with every sign right. Most of that miss is from two shifts in SiO₂ between forms of opposite charge, which it made about 2.5 times too large.", "known_error": "In our tests in r²SCAN, a cell about twice as large moved 35 shifts at 16 charged defects by a mean 0.02 eV (1.5% of their mean size) and at most 0.08, and 12 shifts at 6 neutral ones by a mean 0.04 eV (6%) and at most 0.15, at a deep defect in silicon. A cutoff of 600 eV with harder PAW files for the light elements moved 20 shifts by a mean 0.01 eV (0.7%). Like atoms' core levels in the perfect cells differ by up to 0.04 eV, and mostly by under 0.01, so a shift of under 0.1 eV means little. Searching 61 defects again, with three times the random moves, found a lower state at 7 of their 183 stable charges (4%).", "notes": ["In our tests on a few gas molecules, this PAW file for Hf, with its frozen core, made Hf 4f shifts from the HfO₂ molecule's line about 0.3 eV (19%) larger than all-electron ΔSCF's in PySCF."], "lines": [{"line": "Hf 4f", "atom": "Hf1", "which": "the defect's own Hf", "neighbours_in_r²SCAN": "6 O at 2.03 to 2.19 Å", "Bader_charge_in_r²SCAN_e": 2.63, "against": "the line of Hf_In(+1) in the same crystal", "shift_eV": {"r²SCAN": -0.49, "HSE06": -0.5, "PBEsol": -0.46}, "agreement_between_methods": "The three methods agree on the sign. They span 0.04 eV, or 8% of their mean size.", "parts_in_r²SCAN_eV": {"initial_state": -0.48, "screening": -0.01}, "alignment_and_images_included_in_r²SCAN_eV": -0.39, "reference_sites_in_r²SCAN": [{"neighbours": "6 O at 2.06 to 2.17 Å", "Bader_charge_e": 2.63}]}, {"line": "Zn 2p", "atom": "Zn2", "which": "the defect's own Zn", "neighbours_in_r²SCAN": "6 O at 2.11 to 2.34 Å", "Bader_charge_in_r²SCAN_e": 1.36, "against": "the line of Zn_In(-1) in the same crystal", "shift_eV": {"r²SCAN": 0.51, "HSE06": 0.52, "PBEsol": 0.49}, "agreement_between_methods": "The three methods agree on the sign. They span 0.03 eV, or 6% of their mean size.", "parts_in_r²SCAN_eV": {"initial_state": 0.51, "screening": 0.0}, "alignment_and_images_included_in_r²SCAN_eV": 0.28, "reference_sites_in_r²SCAN": [{"neighbours": "6 O at 2.16 to 2.17 Å", "Bader_charge_e": 1.36}]}, {"line": "O 1s", "atom": "O8", "which": "the O whose bonds the defect changes most, or one of several such, which is on or near a site of its own, 2.1 Å from the nearest part of the defect", "neighbours_in_r²SCAN": "1 Hf at 2.12 Å, 2 In at 2.13 to 2.19 Å and 1 Zn at 2.24 Å", "Bader_charge_in_r²SCAN_e": -1.31, "against": "the line of O in the perfect crystal", "shift_eV": {"r²SCAN": -0.1, "HSE06": -0.1, "PBEsol": -0.1}, "agreement_between_methods": "The three methods agree that it's within 0.1 eV of zero. They span 0.00 eV, or 0% of their mean size.", "parts_in_r²SCAN_eV": {"initial_state": -0.21, "screening": 0.11}, "alignment_and_images_included_in_r²SCAN_eV": -0.1, "reference_sites_in_r²SCAN": [{"neighbours": "4 In at 2.13 to 2.23 Å", "Bader_charge_e": -1.29}]}], "structure_in_r²SCAN": {"shape": "One Hf lies on a 6-fold site of In, with 6 O at 2.03 to 2.19 Å. One Zn lies on a 6-fold site of In, with 6 O at 2.11 to 2.34 Å. Those two atoms are 3.36 Å apart. The site of In that holds Hf is of kind 2 of 2, which has 6 O at 2.13 to 2.23 Å in the perfect crystal. The site of In that holds Zn is of kind 1 of 2, which has 6 O at 2.18 Å in the perfect crystal.", "largest_force_eV_per_Å": 0.03, "triplet_above_the_closed_shell_at_this_structure_and_k_point_eV": 2.28, "nearest_and_most_shifted_atoms": {"columns": "atom, x, y and z (Å from the defect's middle), Bader charge (e), and initial-state shift (eV; Hf 4f, In 3d, O 1s and Zn 2p) from its own site in the perfect crystal, or for one of the defect's own atoms from its reference", "rows": ["Hf1 1.267 -1.105 -0.017 +2.63 -0.48", "Zn2 -1.267 1.106 0.017 +1.36 +0.51", "O3 -0.163 -0.473 -1.315 -1.30 -0.16", "O4 0.249 -2.657 0.885 -1.32 +0.08", "O5 2.377 -2.636 -0.923 -1.33 +0.05", "O6 -2.190 2.469 1.329 -1.28 -0.33", "O7 2.821 -0.435 1.259 -1.32 +0.10", "O8 0.155 0.045 1.379 -1.31 -0.21", "O9 0.167 2.340 -0.956 -1.28 -0.23", "O10 -2.611 -0.270 0.930 -1.28 -0.26", "O11 -2.565 1.997 -1.415 -1.28 -0.33", "O12 2.487 0.062 -1.404 -1.33 +0.02", "In13 -3.743 3.220 -0.005 +1.93 -0.17", "In14 -3.402 1.049 2.494 +1.93 -0.14", "In15 -1.248 3.549 -2.178 +1.93 -0.14", "In16 -1.242 -1.450 2.163 +1.94 -0.02"]}, "references": {"Hf_In(+1)": "One Hf lies on a 6-fold site of In, with 6 O at 2.06 to 2.17 Å. The site of In that holds Hf is of kind 2 of 2, which has 6 O at 2.13 to 2.23 Å in the perfect crystal.", "Zn_In(-1)": "One Zn lies on a 6-fold site of In, with 6 O at 2.16 to 2.17 Å. The site of In that holds Zn is of kind 1 of 2, which has 6 O at 2.18 Å in the perfect crystal."}, "primitive_cell_Å": ["5.0785 5.0785 5.0785", "5.0785 -5.0785 -5.0785", "-5.0785 5.0785 -5.0785"], "supercell_matrix": [[-1, 1, 0], [-1, -1, -2], [-1, -2, -1]], "nearest_image_Å": 14.4}, "run_times": ["r²SCAN relaxation in VASP, with core levels and a triplet's single point, 3 runs (160 atoms): 923 to 1,260 s each on 16 vCPUs (AMD EPYC, Intel Xeon).", "r²SCAN relaxation of the perfect cell in VASP, with core levels (160 atoms): 517 s on 16 vCPUs (AMD EPYC).", "r²SCAN single point in VASP, and its Bader charges in critic2, 4 runs (160 atoms): 405 to 1,088 s each on 16 vCPUs (AMD EPYC, Intel Xeon).", "r²SCAN single points without a core hole and with each, in VASP, from a semilocal warm-up, 4 runs (160 atoms): 862 to 1,672 s each on 16 vCPUs (AMD EPYC, Intel Xeon).", "HSE06 single point without a core hole, in VASP, from a semilocal warm-up, 4 runs (160 atoms): 1,789 to 2,996 s each on 16 vCPUs (AMD EPYC, Intel Xeon).", "HSE06 single point with a core hole, in VASP, from a semilocal warm-up, 6 runs (160 atoms): 1,537 to 2,727 s each on 16 vCPUs (AMD EPYC, Intel Xeon).", "PBEsol single points without a core hole and with each, in VASP, from a semilocal warm-up, 4 runs (160 atoms): 388 to 890 s each on 16 vCPUs (AMD EPYC).", "PBEsol single point without a core hole, in VASP, from a semilocal warm-up (160 atoms): 293 s on 16 vCPUs (Intel Xeon)."]}